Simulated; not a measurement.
{"formula": "Ca2Ir4AlGe3", "space_group": "P-4m2", "property": "optical response and colour of a metal", "method": {"name": "r²SCAN", "program": "dft", "known_error": "In our tests on 21 metals, its reflectance near 633 nm missed the measured one by 4 percentage points in the median, but by 19 to 28 in copper, TiN and AuAl₂, and in an earlier test by 38 in VN."}, "notes": ["The spectrum is that of independent particles, without local fields or spin–orbit coupling. The free electrons' damping isn't calculated, but taken as 0.1 eV. The transitions between bands are smeared by 0.1 eV, and their lifetimes, which would smooth peaks and dips, are left out.", "A reflectance is a flat surface's at normal incidence, and the colour is that of its mirror reflection in daylight. They and ε are means over polarisations. The film is free-standing and has that mean ε, and the sunlight is AM1.5G. The sphere is far smaller than the wavelength, and a value for a range is a mean over photon energy.", "The lowest plasmon is taken as the first energy at which ε₁ rises through zero with an ε₂ under 2, or under 5 if that zero is sharp. The strongest peak of energy loss can lie far higher. Over 8 eV ε₁ often grazes zero, so the plasmon can be many eV wide, and another zero could have counted. Its energy hasn't been tested against measurement."], "structure": {"cell": {"a": 4.144, "c": 10.407}, "sites": [["Ca", "2g", 0, 0.5, 0.2454], ["Ir", "1a", 0, 0, 0], ["Ir", "1b", 0.5, 0.5, 0], ["Ir", "2g", 0, 0.5, 0.6337], ["Al", "1c", 0.5, 0.5, 0.5], ["Ge", "1d", 0, 0, 0.5], ["Ge", "2g", 0, 0.5, 0.8716]], "relaxed_in": "r²SCAN", "starting_structure": "a calculated one from the Alexandria database"}, "values": {"unscreened_plasma_energy_of_free_electrons_eV": 3.97, "least_unscreened_plasma_energy_over_polarisations_eV": 2.93, "polarisation_of_plasmon_and_onset": "across c", "lowest_plasmon_eV": 18.21, "interband_onset_eV": null, "reflectance_percent": {"450 nm": 52, "550 nm": 50, "633 nm": 56, "650 nm": 56}, "permittivity_at_633_nm": {"ε1": -2.4, "ε2": 17}, "interband_ε2": {"0.5 eV": 67, "0.75 eV": 47, "1 eV": 34, "1.25 eV": 27, "1.5 eV": 22, "2 eV": 16, "3 eV": 11, "5 eV": 5.8}, "plasmonic_quality_−ε1/ε2_at_633_nm": 0.15, "colour_CIELAB": {"L*": 77, "a*": 5, "b*": 0, "C*": 5}, "sunlight_absorbed_by_an_opaque_piece_percent": 42, "daylight_through_a_10_nm_film_percent": 29, "width_of_hyperbolic_range_eV": 0.0, "absorption_of_a_small_sphere_in_water_um2_per_um3": {"400 to 700 nm": 18, "700 to 1350 nm": 5.8}, "mean_interband_ε2_from_800_to_2500_nm": 37}, "ground_state": {"method": "r²SCAN", "program": "dft", "energy_above_hull_meV_per_atom": 37, "magnetic_order": "none"}, "notes_on_the_results": {"notes": ["The free electrons' plasma energy is 3.97 eV (4.4 across c and 2.9 along c). The plasmon is given for light polarised across c, where the crystal conducts best. That polarisation's ε₁ first rises through zero at 1.26 eV, but with an ε₂ of 20 that is too damped to count as a plasmon. The lowest zero that is sharp, or has little loss, is the plasmon at 18.21 eV.", "Up to 8 eV, the mean ε₂ of the transitions between bands has local peaks of 68 at 0.5 eV and 6.9 at 7.5 eV. For light polarised across c, the ε₂ of the transitions between bands is already over 1 at 0.3 eV, the lowest energy that is looked at, so no onset is given. A clear window, in which it stays under 1 just above the plasmon, is looked for only where the plasmon lies under 5 eV.", "At 633 nm, by axis, ε is 0.93 + 18i across c and −9.1 + 13i along c. Depending on the polarisation, it reflects 51% across c and 64% along c, a contrast of 13 points.", "Between 0.5 and 5 eV, a small sphere of it in water absorbs with its most prominent peak at 4.12 eV, where its cross-section for each volume is 61 μm² per μm³ and ε is −1.3 + 5.9i for the polarisation that absorbs most. The sphere's plasmon needs ε₁ near −3.5 and a small ε₂.", "From 1.26 eV to 2.53 eV, ε₁ is negative for one polarisation and positive for another, and that is the widest of several such stretches. But to count as hyperbolic it has to be larger in size than ε₂ in both, and no such range is 0.05 eV wide. Within that stretch it comes nearest at 2.36 eV, where ε is 2.0 + 16i across c and −2.3 + 11i along c."]}, "run_times": {"this_property": ["r²SCAN single point with independent-particle optics (10 atoms, 384 k-points, 192-point k-mesh for the optics, 154 bands, k·p interpolation between the k-points): 2.8 min on 4 vCPUs (Intel Xeon)."]}}